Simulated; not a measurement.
{"fragment": "CCHCHC(C)C", "formula": "C6H2", "face": "Ir(211)", "about": "Part of a network of reactions for the thermal atomic layer deposition of Ir on itself. The slab was cut from the crystal at rev-vdW-DF2's lattice (a = 3.859 Å), and is 8.5 Å thick, with its lowest 50% of atoms held. It has (111) terraces three atoms wide, between (100) steps. In rev-vdW-DF2's tests of this slab with Cl, CO and an adatom, a finer k-mesh than the energies' moved an energy of adsorption by up to 0.008 eV (0.4%), a wider cell (where the site was the same) by 0.009 eV (0.5%), and more held layers by 0.02 eV (1.2%), where the percentages are of those energies' mean size.", "method": "Plane-wave PAW DFT. rev-vdW-DF2 made the structures and vibrations, from starts that learned potentials proposed, and r²SCAN+rVV10, optB88-vdW and RPBE are single points on those structures. optB88-vdW is close kin to rev-vdW-DF2, so their agreement shows little, and RPBE has no dispersion, so it binds large fragments too weakly. A star marks what is adsorbed. Each fragment is alone in its cell on a clean face, where a film that grows is crowded and rough. Energies are electronic, with no zero-point energy unless they say so. The slab is Ir72, with its lowest 36 atoms held, in a cell of 1.09 nm² by 25 Å, with a dipole correction. Its k-mesh is 2×2 shifted for structures and 3×3 shifted for energies, which are extrapolated from a Gaussian smearing of 0.2 eV. Each energy had a search for lower electronic states. rev-vdW-DF2's also tested for a magnet, and the other methods have spin only where it found one. Free molecules and solids were relaxed in rev-vdW-DF2 too, in cells and meshes of their own, and each method has one cutoff for them and the slab. Atoms count as bonded within 1.22 times the sum of their covalent radii plus 0.1 Å, and hollows of different stacking aren't told apart. Wavenumbers are with the slab held still, so by the reduced mass the stretch of a bond to one of its atoms is too low, by up to about half where that atom is much the lighter.", "search": "The learned potential PET-MAD relaxed 112 starts, which were made by docking it at random sites. It then tried 96 changes to the lowest. Another learned potential relaxed 144 more starts. DFT relaxed 4 of the proposed structures.", "known_errors": ["Against 9 binding energies of H, O and small molecules on Ru, Rh and Ir, derived from measurements, the mean absolute error was 0.33 eV (29% of the mean size) in rev-vdW-DF2, 0.49 (43%) in r²SCAN+rVV10, 0.33 (29%) in optB88-vdW and 0.29 (25%) in RPBE. In rev-vdW-DF2, all of them were too strong. RPBE's error is mostly that of NH₃ and two alkanes, which it binds too weakly or not at all. In rev-vdW-DF2, 7 differences between them of over 0.2 eV (0.61 on average) were 25% off, and 100% had the right sign. So rev-vdW-DF2 missed our pass mark (0.2 eV and 25%, with differences under 50% off and 85% right in sign). Trends between faces are barely tested. No measured case had a halogen, a precursor or a large ligand, or was on Mo or a compound.", "A random 75 early fragments were searched again, about three times as hard and from another seed. In rev-vdW-DF2 that found a state over 0.1 eV lower (3% of a mean formation energy) in 6 of them, by at most 0.8 eV. The larger ones among them had had about 50 to 65 starts on PET-MAD, where later ones have 112."], "first_starts_that_became_something_else_on_PET-MAD": {"cyclo[C(CHCHC)CC]*": 8, "cyclo[C(C)CCCHCH]*": 7, "CCHCHCCC*": 4, "CCHCH(C)CC*": 3, "others": 6}, "formation_energy_eV": {"reaction": "6 CH4(g) → CCHCHC(C)C* + 11 H2(g)", "rev-vdW-DF2": 6.43, "r²SCAN+rVV10": 7.08, "optB88-vdW": 6.6, "RPBE": 8.31, "range": "1.88 eV, 26% of their mean size (0.65 eV without RPBE)", "signs": "agree"}, "in_rev-vdW-DF2": {"bonded": "C to 3 Ir (×2); C to 2 Ir", "bonds_to_the_slab_Å": {"C1–Ir(s)": [2.02, 2.1, 2.1], "C7–Ir(s)": [1.98, 1.98], "C8–Ir(s)": [1.95, 2.02, 2.03]}, "own_bonds_Å": {"C1–C2": 1.42, "C2–H3": 1.1, "C2–C4": 1.42, "C4–H5": 1.09, "C4–C6": 1.41, "C6–C7": 1.45, "C6–C8": 1.43}, "bader_charge_e": -0.89, "bader_charges_e": {"C1": -0.38, "C2": 0.01, "H3": 0.06, "C4": 0.03, "H5": 0.05, "C6": 0.01, "C7": -0.32, "C8": -0.33}, "work_function_eV": {"clean": 5.53, "with_it": 5.02}, "d_band_centre_of_the_bonded_atoms_when_clean_eV": -2.05, "largest_move_of_a_slab_atom_Å": 0.13, "wavenumbers_cm-1": "117 275 285 370 378 417 429 442 493 590 613 658 749 751 905 955 1085 1147 1178 1302 1361 1429 3029 3080", "poses_and_their_eV_above_it_on_the_structures_mesh": [["C to 3 Ir (×2); C to 2 Ir", 0.0], ["C to 3 Ir (×2); C to 2 Ir", 0.07], ["C to 2 Ir (×2); C to 3 Ir", 0.37]], "structure_Å": "C1 0.00 0.00 1.09; C2 -0.47 -0.59 2.30; H3 -0.10 -0.14 3.22; C4 -1.36 -1.68 2.46; H5 -1.59 -1.97 3.49; C6 -1.96 -2.40 1.42; C7 -2.87 -3.51 1.21; C8 -1.68 -2.05 0.06; Ir(s) -0.56 -0.68 -0.73; Ir(s) -0.32 1.82 0.09; Ir(s) 1.84 0.06 0.09; Ir(s) -2.38 -5.09 0.13; Ir(s) -4.52 -3.34 0.13; Ir(s) -3.09 -1.55 -1.31; Ir(s) -0.90 -3.33 -1.31"}, "run_times": ["a search for a fragment's poses with the learned potential PET-MAD (80 atoms): 470 s on 16 vCPUs (AMD EPYC).", "relaxations with a learned potential, and not DFT (80 atoms): 8 s on one shared H100.", "rev-vdW-DF2 relaxation of a slab, 5 runs (72 to 80 atoms): 37 to 421 s each on 16 vCPUs (AMD EPYC, Intel Xeon).", "rev-vdW-DF2 single point on a slab, with a search for lower electronic states, 3 runs (72 to 80 atoms): 23 to 314 s each on 16 vCPUs (AMD EPYC).", "r²SCAN+rVV10 single point on a slab, with a search for lower electronic states, 2 runs (72 to 80 atoms): 120 to 150 s each on 16 vCPUs (AMD EPYC).", "optB88-vdW single point on a slab, with a search for lower electronic states, 2 runs (72 to 80 atoms): 48 to 67 s each on 16 vCPUs (AMD EPYC).", "RPBE single point on a slab, with a search for lower electronic states, 2 runs (72 to 80 atoms): 37 to 46 s each on 16 vCPUs (AMD EPYC).", "rev-vdW-DF2 force constants of an adsorbate by finite differences in the DFT code, 2 runs (80 atoms): 366 to 369 s each on 16 vCPUs (AMD EPYC)."]}